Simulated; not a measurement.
{"formula": "Al2O3", "space_group": "Pna2_1", "property": "point defect", "of": {"defect": "Mg on Al's site", "site": ["Al", "4a", 0.1837, 0.66, 0.0098]}, "method": {"name": "HSE06 supercell at one k-point, with the atoms held where r²SCAN left them after a search in PBEsol, and corrected for its size", "program": "VASP 6.6.1, with our DFT code for the band gap and the permittivities, and pydefect 0.10.1 for the correction", "known_error": "Only two deep acceptors' levels were checked, which were 0.06 and 0.13 eV deeper than measured; it binds localised holes less deeply than our study in r²SCAN, by up to 2 eV in the widest gaps."}, "notes": ["Only the nearest neighbours are listed, so longer bonds may be left out.", "The remaining notes are on the crystal's structure and ground state.", "A real form can lie above another if it is made at high pressure or temperature. DFT can also misrank two forms, as r²SCAN puts rutile above anatase, and hcp Co above bcc.", "The gap in r²SCAN is typically 20 to 30% too narrow, by our tests."], "caution": "Some of these results are doubtful; see the notes after them.", "structure": {"cell": {"a": 4.837, "b": 8.312, "c": 8.937}, "sites": [["Al", "4a", 0.1732, 0.0305, 0], ["Al", "4a", 0.1837, 0.66, 0.0098], ["Al", "4a", 0.1861, 0.346, 0.7881], ["Al", "4a", 0.177, 0.3476, 0.2007], ["O", "4a", 0.0204, 0.8243, 0.1288], ["O", "4a", 0.0216, 0.4881, 0.6353], ["O", "4a", 0.0186, 0.1685, 0.1411], ["O", "4a", 0.1567, 0.6686, 0.3742], ["O", "4a", 0.157, 0.999, 0.4054], ["O", "4a", 0.1567, 0.3388, 0.3997]], "relaxed_in": "r²SCAN", "starting_structure": "a measured one from the Crystallography Open Database"}, "values": {"host_band_gap_eV": 7.0, "stable_charges": [0, -1], "further_charges_may_be_stable": true, "transition_levels": [{"charges": "0/-1", "above_valence_band_eV": 1.04, "below_conduction_band_eV": 5.96}]}, "measured": ["Measured on Al2O3 (sapphire, R-3c): defect level above the valence band 0.7 eV (single crystal, for Mg, 220 to 300 K, acceptor, thermal energy to free trapped hole, compensated crystals after UV excitation, thermal recombination kinetics).", "Measured on Al2O3 (phase not stated): defect level above the valence band 0.7 eV (for Mg, acceptor, Al site, hole emission energy, thermal annealing kinetics).", "Measured on Al2O3 (phase not stated): defect level above the valence band 0.7 eV (for Mg, acceptor on Al site, hole release energy)."], "ground_state": {"method": "r²SCAN", "program": "our DFT code", "energy_above_hull_meV_per_atom": 25, "magnetic_order": "none"}, "notes_on_the_results": {"notes": ["Charges from +1 to −1 were calculated, in a supercell of 80 atoms whose images lie 9.6 Å apart. There, at one mean-value k-point, away from Γ, VASP relaxed nine defect structures with PBEsol, and then, with r²SCAN, the best at each charge that the defect held. A relaxation stops, often at its first step in the second functional, once it is predicted to gain under 4 meV more in the first or 8 meV in the second, and that gain is counted. One that runs out of steps may have up to 50 meV left. The size correction (after Kumagai and Oba) uses a static permittivity of 11.0 to 11.5 by axis. Of three sites it is on the one that is lowest at a charge of −1, by 0.15 and 0.18 eV in PBEsol. Its other charges were started only there, and on another site its levels may differ. Of the four sites that Al has, only three were calculated.", "VASP then ran HSE06 on two of the defect's structures and on the perfect cell, with the atoms held. Those are the states that were stable in r²SCAN or might become so, and the hybrid hasn't tested any other charge. The valence-band top is the perfect cell's highest level, moved by r²SCAN's step from its k-point to the true top, and the gap of 7.0 eV is HSE06's by our DFT code.", "As the Fermi level rises through the gap, the defect's charge goes from 0 to −1. (0/−1) lies 1.04 eV above the valence-band top and 5.96 eV below the conduction-band bottom. No positive state was found to be stable in the gap (but no starting structure put a second hole into the first one's distortion).", "Counting from the valence-band top, the study from r²SCAN's energies, in the same gap, has (0/−1) at 1.95 eV. That study's energy at a charge of 0 isn't plain r²SCAN's, whose self-interaction tends to spread a carrier. The trapped hole's energy is taken from its orbital, as calculated in the same structure without that carrier.", "At a charge of −1, it has 6 O at 1.91 to 2.05 Å, where Al had 6 O at 1.80 to 1.95 Å. At a charge of 0, with one unpaired electron and 77% of the atoms' spin on one O, it has 6 O at 1.99 to 2.03 Å, where Al had 6 O at 1.80 to 1.95 Å.", "With self-interaction taken out, the study in r²SCAN traps a hole 1.95 eV from the valence-band top, at a charge of 0. Methods can differ by half an eV or more on such a carrier, even on one structure.", "HSE06 often makes so wide a gap too narrow, by a few tenths of an eV or, in the widest, by over 2 eV, so levels may lie further from one edge or both than is given, and one just inside the true gap may be missed.", "The remaining notes are on the crystal's structure and ground state.", "The crystal lies 25 meV per atom above another structure of this formula, a measured one (COD 2300448) in space group R-3c."]}, "run_times": {"this_property": ["Our DFT code, r²SCAN single point (40 atoms, 24 k-points): 17 s on 4 vCPUs (AMD EPYC).", "Our DFT code, HSE06 single point (40 atoms, 16 k-points): 67 s on 16 vCPUs (AMD EPYC).", "Our DFT code, r²SCAN single point with band energies (40 atoms, 54 k-points, bands at 4 k-points): 10 s on 16 vCPUs (AMD EPYC).", "Our DFT code, r²SCAN DFPT Γ-point phonons, permittivity and Born charges with their ground state (40 atoms, 24 k-points, further k-points of its own for the field's response): 94 s on 16 vCPUs (AMD EPYC).", "pydefect, finite-size charge corrections, 18 runs: 1 to 2 s each on 4 vCPUs, summing to 34 s.", "Its runs, timed or not, include those on the perfect crystal, and the semilocal search for the defect's structures."]}}